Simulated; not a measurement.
{"property": "binding of a point defect to a dislocation", "host": "AlAs", "host_structure": "zinc-blende", "dislocation": "30° Shockley partial", "burgers_vector": "1/6⟨112⟩, 2.32 Å long", "line": "⟨110⟩", "glide_plane": "{111}", "core": "As core", "form": "glide set, with its core atoms paired along the line", "defect": "Te in place of As", "series": ["Substitutes for As, and its vacancy, at the 30° Shockley partial (As core) in AlAs, by defect", "Te in place of As at the dislocations of AlAs, by dislocation"], "definition": "The defect's energy in the perfect crystal less that at its best place found at the core, each over the same cell without it, so that a positive value means attraction. The defect is defined by the atoms added and removed, and may take any shape. The main value has the Fermi level at the middle of each method's own gap, and on each side the charge that HSE06 makes stable there, among those found. The cores' own bands keep their filling.", "cell": "A periodic cell of 576 atoms, 16.1 Å long along the line, has two straight dislocations of opposite sign, joined by a ribbon of intrinsic stacking fault. Each lies 19 Å from the nearest other, and the cell was strained to cancel its mean stress, except along the line. The two cores are chemically unlike, and can carry opposite charges, which shifts each one's electrostatic potential. One dislocation takes the defect.", "method": "Plane-wave PAW DFT in our DFT code, at 0 K, with no vibrations or spin–orbit coupling. Every run has a cutoff of 330 eV (the middle of its fade, and below the program's default for many elements), with our DFT code's larger frozen core for As, and Gaussian smearing of 0.01 eV. r²SCAN relaxed the structures, at its own lattice. The values in HSE06 and a dielectric-dependent r²SCAN hybrid (12.1% exact exchange, which is 1/ε∞ in r²SCAN) are single points on those. Each supercell's energy follows our DFT code's search for lower electronic states, magnetic ones included. The reference is a perfect supercell of 576 atoms with the same length along the line. Forces are under 0.02 eV/Å, at the k-point (¼, ¼, ¼). Charged cells have Kumagai and Oba's correction, with r²SCAN's static permittivity (a mean of 10.3), and the two cells are aligned by the potential at the atoms farthest from the cores. A charge counts only where our own test finds its carriers bound to the defect, and not spread through the cell or along a core. A carrier that only a hybrid's own relaxation would trap is missed.", "search": "At the core the learned potential PET-MAD made 62 relaxations, from unlike sites and from random leaps. At each charge of the main search another learned potential relaxed 41 starts. DFT relaxed 31 structures: the lowest of those and some sites picked for their strain or bonding, and at other charges its own lowest and some with a bond opened. The perfect crystal was searched likewise, with 5 in DFT.", "known_errors": "This kind of calculation missed its small check against measurements. In Si, r²SCAN binds neutral O 44% and neutral B 90% more strongly than measured, and neutral Au 53% more weakly, though measurements average over sites. A weaker check of sites, mostly against images of nitride alloys, passed with 9 of 10: in eight cases in GaN, AlN and diamond (four from one experiment) r²SCAN puts the solute on the observed side of the core, as its size alone would, and in GaN it picks the dislocation that gathers more Al, but not the one that gathers more Mg. Binding energies in other hosts, and the charge levels, are unchecked. In 15 repeats, a cell with 1.8 times the atoms changed r²SCAN's binding by 0.025 eV (3%) on average, and by up to 0.08 eV (20%) for a charged dopant in GaAs. In 5, a longer line changed it by 0.016 eV (1%) on average. In 29 random cases, two searches from different seeds, one twice as wide and neither with exchanges of atoms, gave main values within 0.05 eV in 25. For a vacancy and an interstitial in SiC they differed by 0.6 and 0.7 eV (19 and 66%). In 6 cases the energy at some charge differed by over 0.1 eV, so the other charges and the levels are less sure. On 67 bindings in 14 semiconductors, r²SCAN in VASP differed by 0.024 eV (2%) on average, and at most by 0.18 eV (43%), for Cu in InP. That leaves out five in which VASP ended in another spin state, and those in which it gave no value. In 58 tests of r²SCAN, PBEsol and RPBE on small cells, these settings gave forces within 0.5% of those at 600 eV with the default cores.", "doubts": ["A charged defect's binding here includes the electrostatic potential of a charged line, which depends on the distance to the other core, and in a real crystal on its screening.", "Some of these results are doubtful; see the notes after them."], "charge": {"at_the_core": -1, "in_the_perfect_crystal": 1}, "binding_energy_eV": {"r²SCAN": 0.72, "HSE06": 0.44, "dielectric-dependent r²SCAN hybrid": 0.63}, "agreement": "All find attraction. They span 0.28 eV, or 47% of their mean size.", "by_charge": {"+1": {"r²SCAN at the core": "4 Al at 2.72–2.76 Å, 0.0 μB", "r²SCAN in the perfect crystal": "4 Al at 2.69 Å, 0.0 μB", "binding_eV": {"r²SCAN": 0.0, "HSE06": -0.02}}, "0": {"r²SCAN at the core": "3 Al at 2.59–2.61 Å, 1.0 μB", "r²SCAN in the perfect crystal": "leaves electrons in a band"}, "−1": {"r²SCAN at the core": "3 Al at 2.58–2.63 Å, 0.0 μB", "r²SCAN in the perfect crystal": "3 Al at 2.64 Å, 0.0 μB, and metastable, as freeing carriers to a band gains 0.52 eV"}, "−2": {"r²SCAN at the core": "3 Al at 2.59–2.66 Å, 1.0 μB, but not stable while the clean core is neutral, so the core itself may hold these carriers", "r²SCAN in the perfect crystal": "not calculated"}, "−3": {"r²SCAN at the core": "3 Al at 2.58–2.65 Å, 0.0 μB, but not stable while the clean core is neutral, so the core itself may hold these carriers", "r²SCAN in the perfect crystal": "not calculated"}}, "charge_levels": {"about": "Transitions between the charges that count, in eV above the perfect crystal's valence edge, so with no shallow, hydrogen-like ones. HSE06 has only the charges that r²SCAN makes stable in or near its gap, at the core or in the crystal. The core's are given only within the window in which the clean core stays neutral, as judged by the clean array's bands and by opening a bond to trap two carriers.", "r²SCAN": {"crystal's_gap": 1.81, "in_the_perfect_crystal": "none found", "window": [0.69, 1.05], "at_the_core": "none found", "binding_eV_with_the_Fermi_level_at_the_window's_ends": [0.29, 1.01]}, "HSE06": {"crystal's_gap": 2.09, "in_the_perfect_crystal": "none found", "window": [0.68, 1.34], "at_the_core": {"+1/−1": 0.82}, "binding_eV_with_the_Fermi_level_at_the_window's_ends": [-0.02, 1.03]}}, "by_place": {"about": "r²SCAN's binding at each unlike place that it relaxed, with the charge +1 there and in the perfect crystal. It leaves out 2 where the defect didn't hold that charge or the other dislocation changed, which may be lower.", "columns": ["x from the core's middle (Å)", "y", "the clean site's volume (% over the crystal's)", "nearest atoms", "binding (eV)"], "rows": [[-2.0, 2.5, 6.2, "4 Al at 2.72–2.76 Å", 0.0], [9.7, 9.1, 0.0, "4 Al at 2.69 Å", -0.01, "between the dislocations"], [-2.0, 2.5, 3.8, "4 Al at 2.70–2.78 Å", -0.01], [1.6, 2.5, 2.3, "4 Al at 2.65–2.81 Å", -0.07], [1.0, -4.2, -5.0, "4 Al at 2.63–2.68 Å", -0.28], [-0.3, -0.9, 4.8, "3 Al + 1 As at 2.64–2.79 Å", -0.41]]}, "structures_in_r²SCAN": {"about": "Of the main states. Atoms are given in Å from the guest, with z along the line, and at the core y normal to {111}. The crystal's nearest neighbours are 2.46 Å apart. A Löwdin charge depends on its basis, and suits only a comparison of the two places.", "clean_core": {"period_ang": 8.03, "in_8.03_ang_of_line": {"rings_of_3_4_5_or_7_atoms": {"5": 3}, "atoms_without_their_four_usual_neighbours": {"As bonded to 3 Al and 1 As": 2}}, "shortest_and_longest_bonds_ang": {"Al–As": [2.41, 2.55], "As–As": [2.53, 2.53]}, "least_and_greatest_bond_angle_deg": [91, 125]}, "at_the_core": {"ang_from_the_core's_middle": 0.9, "side": "the extra half-plane's (compressed)", "clean_site's_Voronoi_volume_percent_over_the_crystal's": 4.8, "clean_site's_neighbours": {"Al": 3, "As": 1}, "electron's_potential_energy_at_the_clean_site_over_the_far_atoms'_eV": -0.79, "nearest_atoms": "3 Al at 2.58–2.63 Å", "ang_off_its_site": 0.14, "host_atoms_that_moved_over_0.3_bonds": 2, "Lowdin_charge_e": -0.01, "moment_added_to_the_cell_muB": 0.0, "charge_correction_eV": 0.07, "atoms": ["Te 0.00 0.00 0.00", "Al -2.35 1.03 -0.23", "Al 2.20 0.96 -1.04", "Al -0.04 -2.56 -0.59", "As 3.30 0.09 1.03", "As 1.12 -3.26 1.42", "Al 2.05 0.87 3.05", "As -3.36 0.11 1.80", "As -1.85 3.42 0.15", "As -3.29 0.11 -2.31", "As -2.37 -3.23 -0.43", "As 1.82 3.36 -1.48", "As -0.05 -0.09 4.10", "Al 0.56 4.11 0.47", "Al -0.05 -2.50 3.48", "Al 3.39 -2.37 1.15", "As 1.06 -3.16 -2.71"]}, "in_the_perfect_crystal": {"nearest_atoms": "4 Al at 2.69 Å", "ang_off_its_site": 0.0, "host_atoms_that_moved_over_0.3_bonds": 0, "Lowdin_charge_e": 0.13, "moment_added_to_the_cell_muB": 0.0, "charge_correction_eV": 0.07, "atoms": ["Te 0.00 0.00 0.00", "Al -1.27 0.90 2.19", "Al -1.27 0.90 -2.19", "Al 2.54 0.90 0.00", "Al 0.00 -2.69 0.00", "As 0.01 -0.01 4.05", "As 0.01 -0.01 -4.05", "As 1.18 -3.31 2.04", "As -1.17 3.32 2.02", "As 1.18 -3.31 -2.04", "As 2.33 3.32 0.00", "As -2.35 -3.30 0.00", "As 3.51 -0.01 -2.04", "As 3.51 -0.01 2.04", "As -1.17 3.32 -2.02", "As -3.52 -0.01 -2.02", "As -3.52 -0.01 2.02"]}}, "notes_on_the_results": {"doubts": ["Atoms over two bonds from the defect moved by up to 1.5 Å, so the core has shifted or been rebuilt, and the value holds for one defect in each 16 Å of line."]}, "run_times": ["r²SCAN relaxation of the host alone in the dipole's cell, with a search for lower electronic states, in our DFT code (576 atoms): 28 s on one H100.", "a search of a defect's sites and shapes, with the learned potential PET-MAD, 2 runs (576 atoms): 216 to 221 s each on 16 vCPUs (AMD EPYC).", "r²SCAN relaxation of the defect in the dipole's cell, with a search for lower electronic states, in our DFT code, 31 runs (576 atoms): 29 to 71 s each on one H100.", "relaxations with a learned potential, and not DFT, 8 runs (576 atoms): 4 to 16 s each on one shared H100.", "r²SCAN relaxation of the host after the guest has left, in the dipole's cell, with a search for lower electronic states, in our DFT code, 6 runs (576 atoms): 42 to 54 s each on one H100.", "HSE06 single point of the defect in the dipole's cell, with a search for lower electronic states, in our DFT code, 3 runs (576 atoms): 54 to 58 s each on one H100.", "HSE06 single point of the host alone in the dipole's cell, with a search for lower electronic states, in our DFT code (576 atoms): 48 s on one H100.", "r²SCAN relaxation of carriers that the clean core traps, in the dipole's cell, with a search for lower electronic states, in our DFT code, 2 runs (576 atoms): 32 to 42 s each on one H100.", "HSE06 single point of carriers that the clean core traps, in the dipole's cell, with a search for lower electronic states, in our DFT code (576 atoms): 60 s on one H100.", "dielectric-dependent r²SCAN hybrid single point of the defect in the dipole's cell, with a search for lower electronic states, in our DFT code (576 atoms): 77 s on one H100.", "dielectric-dependent r²SCAN hybrid single point of the host alone in the dipole's cell, with a search for lower electronic states, in our DFT code (576 atoms): 67 s on one H100.", "r²SCAN relaxation of the host alone in the perfect supercell, with a search for lower electronic states, in our DFT code (576 atoms): 24 s on one H100.", "r²SCAN relaxation of the defect in the perfect supercell, with a search for lower electronic states, in our DFT code, 5 runs (576 atoms): 30 to 81 s each on one H100.", "HSE06 single point of the defect in the perfect supercell, with a search for lower electronic states, in our DFT code, 2 runs (576 atoms): 54 to 57 s each on one H100.", "HSE06 single point of the host alone in the perfect supercell, with a search for lower electronic states, in our DFT code (576 atoms): 50 s on one H100.", "dielectric-dependent r²SCAN hybrid single point of the defect in the perfect supercell, with a search for lower electronic states, in our DFT code (576 atoms): 72 s on one H100.", "dielectric-dependent r²SCAN hybrid single point of the host alone in the perfect supercell, with a search for lower electronic states, in our DFT code (576 atoms): 72 s on one H100."]}